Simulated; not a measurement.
{"material": "amorphous Ta₀.₇B₀.₃O₂.₂ on 4H-SiC", "family": "amorphous insulators on GaN and silicon carbide", "design": {"channel": "4H-SiC", "host": "Ta", "guest": "B", "share": 0.3, "nitrogen": 0}, "what": "one periodic stack of amorphous Ta₀.₇B₀.₃O₂.₂ and 4H-SiC(0001), with two interfaces", "formula": "Ta21B9C120H24O78Si120", "method": "Quenched from the melt with the learned potential PET-MAD, and partly relaxed in r²SCAN with the channel's inner planes held. The barriers use this stack's line-up, HSE06 edges for the channel, and dielectric-dependent PBE0 edges for the vibrating glass. The channel is two mirrored halves, whose backs are capped with hydrogen and face each other across a gap.", "check_against_measurements": {"summary": "Barriers for holes were compared with 18 photoemission values from three groups, mostly of simple oxides on GaN. A change of insulator within one group's values was 0.63 eV off, against 1.03 eV for predicting no change, but among the metal oxides alone it was hardly better than predicting no change. Barriers for electrons failed the same check (1.6 eV off, no better than no change), and oxynitrides, the interface's own dipole and the other properties are unchecked.", "properties": {"barrier for holes": {"bar": "missed, with an error in a change of 0.63 eV, where 0.5 was allowed and predicting no change gives 1.03", "least_change_taken_as_resolved": "0.65 eV"}}, "failed": {"barrier for electrons": "an error in a change of 1.63 eV, against a bar of 0.50 and 1.60 for predicting no change"}}, "known_limit": "Against 12 measured cases on GaN and SiC, ten of this method's conduction edges were within about 0.8 eV, as often high as low. MgO's was about 3 eV too low, and that of an oxide of Al and Ti 1.5 eV too high. So a change in the barrier for electrons between insulators was no better than predicting none.", "caveats": ["By our own rule, a cell is partly crystallised if its cations' strongest Bragg peak is over half a perfect crystal's. Glassy ones have 0.15 to 0.4 of it, and some lie between.", "The hybrid's gaps of these glasses can miss those of real films by about 2 eV either way. Silica's is 9.9 eV against a measured 8.9 (Afanas'ev and Stesmans, 2000), and MgO's barriers on GaN are 2.3 eV for holes and 0.1 for electrons, against a measured 1.2 and 2.8 (Supardan and colleagues, 2019)."], "quench_ps": 13.8, "partly_crystallised": false, "strongest_bragg_peak_of_the_cations": 0.251, "barriers_ev": {"electrons": 0.475, "holes": 2.389}, "r2scan_gap_at_one_k_point_ev": 2.688, "largest_force_left_ev_angstrom": 0.14, "structure_from_learned_potential": {"lattice_angstrom": [[9.228, 5.328, 0.0], [-9.228, 5.328, 0.0], [0.0, 0.0, 45.823]], "sites_fractional": [["Si", 0.0014, 0.5018, 0.597], ["Si", 0.1649, 0.8332, 0.5984], ["Si", 0.0015, 0.0051, 0.5986], ["Si", 0.1679, 0.3327, 0.5973], ["Si", 0.3312, 0.6672, 0.5986], ["Si", 0.3331, 0.1702, 0.5978], ["Si", 0.4979, 0.4998, 0.5968], ["Si", 0.6668, 0.8329, 0.5972], ["Si", 0.4966, 0.9997, 0.5987], ["Si", 0.6659, 0.3343, 0.602], ["Si", 0.8271, 0.6716, 0.5995], ["Si", 0.835, 0.1677, 0.5979], ["C", 0.1666, 0.6686, 0.5839], ["C", 0.3314, 0.001, 0.5848], ["C", 0.1666, 0.1672, 0.5833], ["C", 0.3315, 0.5015, 0.5842], ["C", 0.4994, 0.8343, 0.5849], ["C", 0.5023, 0.3343, 0.5846], ["C", 0.6636, 0.6662, 0.5833], ["C", 0.8332, 0.0008, 0.5841], ["C", 0.666, 0.1679, 0.5864], ["C", 0.8315, 0.503, 0.5867], ["C", 0.9982, 0.8348, 0.5859], ["C", 0.0006, 0.3342, 0.584], ["Si", 0.1668, 0.6671, 0.543], ["Si", 0.3329, 0.0002, 0.5434], ["Si", 0.1666, 0.1665, 0.5428], ["Si", 0.3328, 0.5004, 0.543], ["Si", 0.4998, 0.8335, 0.5434], ["Si", 0.5011, 0.3334, 0.5435], ["Si", 0.6662, 0.6663, 0.5427], ["Si", 0.8334, 0.0002, 0.5431], ["Si", 0.6662, 0.1671, 0.544], ["Si", 0.8321, 0.5004, 0.5441], ["Si", 0.9996, 0.8335, 0.5438], ["Si", 0.0002, 0.3333, 0.5429], ["C", 0.1667, 0.5, 0.5295], ["C", 0.3333, 0.8333, 0.5295], ["C", 0.1667, 1.0, 0.5295], ["C", 0.3333, 0.3333, 0.5295], ["C", 0.5, 0.6667, 0.5295], ["C", 0.5, 0.1667, 0.5295], ["C", 0.6667, 0.5, 0.5295], ["C", 0.8333, 0.8333, 0.5295], ["C", 0.6667, 1.0, 0.5295], ["C", 0.8333, 0.3333, 0.5295], ["C", 0.0, 0.6667, 0.5295], ["C", 0.0, 0.1667, 0.5295], ["Si", 0.1667, 0.5, 0.4881], ["Si", 0.3333, 0.8333, 0.4881], ["Si", 0.1667, 1.0, 0.4881], ["Si", 0.3333, 0.3333, 0.4881], ["Si", 0.5, 0.6667, 0.4881], ["Si", 0.5, 0.1667, 0.4881], ["Si", 0.6667, 0.5, 0.4881], ["Si", 0.8333, 0.8333, 0.4881], ["Si", 0.6667, 1.0, 0.4881], ["Si", 0.8333, 0.3333, 0.4881], ["Si", 0.0, 0.6667, 0.4881], ["Si", 0.0, 0.1667, 0.4881], ["C", 0.1667, 0.6667, 0.4744], ["C", 0.3333, 0.0, 0.4744], ["C", 0.1667, 0.1667, 0.4744], ["C", 0.3333, 0.5, 0.4744], ["C", 0.5, 0.8333, 0.4744], ["C", 0.5, 0.3333, 0.4744], ["C", 0.6667, 0.6667, 0.4744], ["C", 0.8333, 0.0, 0.4744], ["C", 0.6667, 0.1667, 0.4744], ["C", 0.8333, 0.5, 0.4744], ["C", 0.0, 0.8333, 0.4744], ["C", 0.0, 0.3333, 0.4744], ["Si", 0.1667, 0.6667, 0.4332], ["Si", 0.3333, 0.0, 0.4332], ["Si", 0.1667, 0.1667, 0.4332], ["Si", 0.3333, 0.5, 0.4332], ["Si", 0.5, 0.8333, 0.4332], ["Si", 0.5, 0.3333, 0.4332], ["Si", 0.6667, 0.6667, 0.4332], ["Si", 0.8333, 0.0, 0.4332], ["Si", 0.6667, 0.1667, 0.4332], ["Si", 0.8333, 0.5, 0.4332], ["Si", 0.0, 0.8333, 0.4332], ["Si", 0.0, 0.3333, 0.4332], ["C", 1.0, 0.5, 0.4196], ["C", 0.1667, 0.8333, 0.4196], ["C", 0.0, 0.0, 0.4196], ["C", 0.1667, 0.3333, 0.4196], ["C", 0.3333, 0.6667, 0.4196], ["C", 0.3333, 0.1667, 0.4196], ["C", 0.5, 0.5, 0.4196], ["C", 0.6667, 0.8333, 0.4196], ["C", 0.5, 1.0, 0.4196], ["C", 0.6667, 0.3333, 0.4196], ["C", 0.8333, 0.6667, 0.4196], ["C", 0.8333, 0.1667, 0.4196], ["Si", 1.0, 0.5, 0.3783], ["Si", 0.1667, 0.8333, 0.3783], ["Si", 0.0, 0.0, 0.3783], ["Si", 0.1667, 0.3333, 0.3783], ["Si", 0.3333, 0.6667, 0.3783], ["Si", 0.3333, 0.1667, 0.3783], ["Si", 0.5, 0.5, 0.3783], ["Si", 0.6667, 0.8333, 0.3783], ["Si", 0.5, 1.0, 0.3783], ["Si", 0.6667, 0.3333, 0.3783], ["Si", 0.8333, 0.6667, 0.3783], ["Si", 0.8333, 0.1667, 0.3783], ["C", 0.1667, 0.6667, 0.3645], ["C", 0.3333, 0.0, 0.3645], ["C", 0.1667, 0.1667, 0.3645], ["C", 0.3333, 0.5, 0.3645], ["C", 0.5, 0.8333, 0.3645], ["C", 0.5, 0.3333, 0.3645], ["C", 0.6667, 0.6667, 0.3645], ["C", 0.8333, 0.0, 0.3645], ["C", 0.6667, 0.1667, 0.3645], ["C", 0.8333, 0.5, 0.3645], ["C", 0.0, 0.8333, 0.3645], ["C", 0.0, 0.3333, 0.3645], ["H", 0.1667, 0.6667, 0.3411], ["H", 0.3333, 0.0, 0.3411], ["H", 0.1667, 0.1667, 0.3411], ["H", 0.3333, 0.5, 0.3411], ["H", 0.5, 0.8333, 0.3411], ["H", 0.5, 0.3333, 0.3411], ["H", 0.6667, 0.6667, 0.3411], ["H", 0.8333, 0.0, 0.3411], ["H", 0.6667, 0.1667, 0.3411], ["H", 0.8333, 0.5, 0.3411], ["H", 0.0, 0.8333, 0.3411], ["H", 0.0, 0.3333, 0.3411], ["Si", 0.0036, 0.5022, 0.0002], ["Si", 0.1605, 0.8319, 0.9983], ["Si", 0.0033, 0.0034, 0.9986], ["Si", 0.1687, 0.3329, 0.0011], ["Si", 0.3323, 0.6715, 0.0009], ["Si", 0.333, 0.1678, 0.0018], ["Si", 0.5023, 0.5038, 0.0004], ["Si", 0.663, 0.8348, 0.0008], ["Si", 0.5011, 0.0031, 0.0015], ["Si", 0.6666, 0.3342, 0.0001], ["Si", 0.8322, 0.6714, 0.9985], ["Si", 0.8314, 0.1706, 0.9991], ["C", 0.1661, 0.67, 0.0142], ["C", 0.3303, 0.9977, 0.0132], ["C", 0.1656, 0.1663, 0.0151], ["C", 0.3345, 0.5039, 0.0134], ["C", 0.499, 0.8354, 0.0148], ["C", 0.5012, 0.3364, 0.0139], ["C", 0.6677, 0.67, 0.0141], ["C", 0.8339, 0.0026, 0.012], ["C", 0.6667, 0.1692, 0.0147], ["C", 0.8347, 0.5039, 0.0123], ["C", 0.9984, 0.8352, 0.0129], ["C", 0.0003, 0.334, 0.0134], ["Si", 0.1665, 0.6676, 0.055], ["Si", 0.3321, 0.9988, 0.0547], ["Si", 0.1659, 0.166, 0.0554], ["Si", 0.3336, 0.5008, 0.0548], ["Si", 0.4998, 0.8335, 0.0554], ["Si", 0.5004, 0.334, 0.055], ["Si", 0.6673, 0.6674, 0.055], ["Si", 0.8339, 0.0007, 0.0542], ["Si", 0.6669, 0.1672, 0.0552], ["Si", 0.8337, 0.5011, 0.0543], ["Si", 0.9998, 0.8337, 0.0544], ["Si", 0.9997, 0.3332, 0.0547], ["C", 0.1667, 0.5, 0.0686], ["C", 0.3333, 0.8333, 0.0686], ["C", 0.1667, 1.0, 0.0686], ["C", 0.3333, 0.3333, 0.0686], ["C", 0.5, 0.6667, 0.0686], ["C", 0.5, 0.1667, 0.0686], ["C", 0.6667, 0.5, 0.0686], ["C", 0.8333, 0.8333, 0.0686], ["C", 0.6667, 1.0, 0.0686], ["C", 0.8333, 0.3333, 0.0686], ["C", 0.0, 0.6667, 0.0686], ["C", 0.0, 0.1667, 0.0686], ["Si", 0.1667, 0.5, 0.1099], ["Si", 0.3333, 0.8333, 0.1099], ["Si", 0.1667, 1.0, 0.1099], ["Si", 0.3333, 0.3333, 0.1099], ["Si", 0.5, 0.6667, 0.1099], ["Si", 0.5, 0.1667, 0.1099], ["Si", 0.6667, 0.5, 0.1099], ["Si", 0.8333, 0.8333, 0.1099], ["Si", 0.6667, 1.0, 0.1099], ["Si", 0.8333, 0.3333, 0.1099], ["Si", 0.0, 0.6667, 0.1099], ["Si", 0.0, 0.1667, 0.1099], ["C", 0.1667, 0.6667, 0.1237], ["C", 0.3333, 0.0, 0.1237], ["C", 0.1667, 0.1667, 0.1237], ["C", 0.3333, 0.5, 0.1237], ["C", 0.5, 0.8333, 0.1237], ["C", 0.5, 0.3333, 0.1237], ["C", 0.6667, 0.6667, 0.1237], ["C", 0.8333, 0.0, 0.1237], ["C", 0.6667, 0.1667, 0.1237], ["C", 0.8333, 0.5, 0.1237], ["C", 0.0, 0.8333, 0.1237], ["C", 0.0, 0.3333, 0.1237], ["Si", 0.1667, 0.6667, 0.1649], ["Si", 0.3333, 0.0, 0.1649], ["Si", 0.1667, 0.1667, 0.1649], ["Si", 0.3333, 0.5, 0.1649], ["Si", 0.5, 0.8333, 0.1649], ["Si", 0.5, 0.3333, 0.1649], ["Si", 0.6667, 0.6667, 0.1649], ["Si", 0.8333, 0.0, 0.1649], ["Si", 0.6667, 0.1667, 0.1649], ["Si", 0.8333, 0.5, 0.1649], ["Si", 0.0, 0.8333, 0.1649], ["Si", 0.0, 0.3333, 0.1649], ["C", 1.0, 0.5, 0.1785], ["C", 0.1667, 0.8333, 0.1785], ["C", 0.0, 0.0, 0.1785], ["C", 0.1667, 0.3333, 0.1785], ["C", 0.3333, 0.6667, 0.1785], ["C", 0.3333, 0.1667, 0.1785], ["C", 0.5, 0.5, 0.1785], ["C", 0.6667, 0.8333, 0.1785], ["C", 0.5, 1.0, 0.1785], ["C", 0.6667, 0.3333, 0.1785], ["C", 0.8333, 0.6667, 0.1785], ["C", 0.8333, 0.1667, 0.1785], ["Si", 1.0, 0.5, 0.2198], ["Si", 0.1667, 0.8333, 0.2198], ["Si", 0.0, 0.0, 0.2198], ["Si", 0.1667, 0.3333, 0.2198], ["Si", 0.3333, 0.6667, 0.2198], ["Si", 0.3333, 0.1667, 0.2198], ["Si", 0.5, 0.5, 0.2198], ["Si", 0.6667, 0.8333, 0.2198], ["Si", 0.5, 1.0, 0.2198], ["Si", 0.6667, 0.3333, 0.2198], ["Si", 0.8333, 0.6667, 0.2198], ["Si", 0.8333, 0.1667, 0.2198], ["C", 0.1667, 0.6667, 0.2336], ["C", 0.3333, 0.0, 0.2336], ["C", 0.1667, 0.1667, 0.2336], ["C", 0.3333, 0.5, 0.2336], ["C", 0.5, 0.8333, 0.2336], ["C", 0.5, 0.3333, 0.2336], ["C", 0.6667, 0.6667, 0.2336], ["C", 0.8333, 0.0, 0.2336], ["C", 0.6667, 0.1667, 0.2336], ["C", 0.8333, 0.5, 0.2336], ["C", 0.0, 0.8333, 0.2336], ["C", 0.0, 0.3333, 0.2336], ["H", 0.1667, 0.6667, 0.2569], ["H", 0.3333, 0.0, 0.2569], ["H", 0.1667, 0.1667, 0.2569], ["H", 0.3333, 0.5, 0.2569], ["H", 0.5, 0.8333, 0.2569], ["H", 0.5, 0.3333, 0.2569], ["H", 0.6667, 0.6667, 0.2569], ["H", 0.8333, 0.0, 0.2569], ["H", 0.6667, 0.1667, 0.2569], ["H", 0.8333, 0.5, 0.2569], ["H", 0.0, 0.8333, 0.2569], ["H", 0.0, 0.3333, 0.2569], ["O", 0.6308, 0.5502, 0.9045], ["O", 0.5865, 0.155, 0.7053], ["O", 0.3287, 0.6907, 0.9648], ["O", 0.8791, 0.1965, 0.7477], ["O", 0.2308, 0.3584, 0.7678], ["O", 0.4718, 0.2727, 0.8718], ["O", 0.5132, 0.004, 0.9659], ["Ta", 0.0196, 0.8268, 0.841], ["B", 0.2058, 0.311, 0.796], ["O", 0.6675, 0.3316, 0.6376], ["Ta", 0.1625, 0.3795, 0.8821], ["O", 0.8514, 0.717, 0.8192], ["Ta", 0.522, 0.6859, 0.7015], ["O", 0.0253, 0.0113, 0.9627], ["O", 0.1574, 0.0158, 0.9176], ["O", 0.3699, 0.477, 0.8729], ["O", 0.1527, 0.6435, 0.6914], ["O", 0.0146, 0.4521, 0.7403], ["O", 0.8554, 0.5366, 0.6771], ["O", 0.8029, 0.6898, 0.6347], ["O", 0.6506, 0.0276, 0.917], ["Ta", 0.3666, 0.2796, 0.7666], ["O", 0.604, 0.6586, 0.7364], ["Ta", 0.9983, 0.4777, 0.6724], ["O", 0.3274, 0.168, 0.9669], ["O", 0.1252, 0.2222, 0.858], ["O", 0.1807, 0.1863, 0.6825], ["O", 0.1005, 0.2581, 0.9136], ["Ta", 0.8621, 0.0303, 0.7303], ["O", 0.7562, 0.477, 0.8655], ["Ta", 0.6851, 0.3523, 0.6822], ["O", 0.6077, 0.5818, 0.8336], ["O", 0.3887, 0.5098, 0.6865], ["O", 0.8185, 0.1816, 0.9639], ["O", 0.1672, 0.5391, 0.9077], ["O", 0.1747, 0.3209, 0.633], ["O", 0.0312, 0.515, 0.9649], ["Ta", 0.7026, 0.2171, 0.935], ["O", 0.6743, 0.8223, 0.6328], ["B", 0.6962, 0.7322, 0.7588], ["B", 0.6822, 0.3767, 0.7494], ["O", 0.1755, 0.828, 0.6343], ["O", 0.8586, 0.1739, 0.6334], ["O", 0.3276, 0.3118, 0.8075], ["O", 0.9998, 0.6598, 0.9153], ["O", 0.326, 0.829, 0.9197], ["O", 0.1344, 0.8102, 0.9622], ["O", 0.8742, 0.0394, 0.6888], ["O", 0.8234, 0.6878, 0.9624], ["O", 0.512, 0.7094, 0.9183], ["O", 0.3686, 0.7005, 0.7274], ["Ta", 0.5466, 0.4725, 0.8682], ["O", 0.3177, 0.2505, 0.7262], ["O", 0.271, 0.0811, 0.7732], ["O", 0.9818, 0.8428, 0.8812], ["Ta", 0.3279, 0.8328, 0.6577], ["O", 0.5294, 0.189, 0.9152], ["B", 0.7075, 0.6572, 0.8122], ["Ta", 0.1615, 0.6552, 0.9372], ["O", 0.6957, 0.4255, 0.7221], ["O", 0.073, 0.2328, 0.8088], ["O", 0.5693, 0.3598, 0.7673], ["O", 0.4902, 0.3236, 0.68], ["O", 0.5219, 0.5231, 0.9649], ["O", 0.4891, 0.8312, 0.6813], ["O", 0.0743, 0.3507, 0.6797], ["Ta", 0.929, 0.5099, 0.8796], ["O", 0.651, 0.9308, 0.7245], ["O", 0.6691, 0.3255, 0.9648], ["O", 0.8276, 0.2943, 0.684], ["O", 0.4843, 0.4921, 0.6323], ["O", 0.817, 0.8671, 0.7551], ["Ta", 0.2007, 0.1877, 0.9397], ["O", 0.3246, 0.6764, 0.6343], ["O", 0.0042, 0.0258, 0.634], ["O", 0.4278, 0.9678, 0.7551], ["B", 0.1873, 0.1742, 0.7126], ["O", 0.0145, 0.5003, 0.6324], ["Ta", 0.1758, 0.6418, 0.7364], ["O", 0.8155, 0.836, 0.9213], ["B", 0.8895, 0.3303, 0.7494], ["O", 0.6368, 0.8226, 0.9651], ["O", 0.8401, 0.3611, 0.9124], ["B", 0.4537, 0.241, 0.9019], ["O", 0.0653, 0.0912, 0.7287], ["Ta", 0.2429, 0.8867, 0.7745], ["Ta", 0.6453, 0.6681, 0.937], ["O", 0.232, 0.6969, 0.7761], ["O", 0.1817, 0.3207, 0.9662], ["Ta", 0.3573, 0.3445, 0.6592], ["O", 0.0078, 0.3962, 0.8641], ["O", 0.3697, 0.2862, 0.9159], ["O", 0.1749, 0.8683, 0.8137], ["O", 0.0349, 0.0101, 0.8306], ["B", 0.0764, 0.152, 0.8323], ["Ta", 0.4929, 0.9683, 0.7159], ["Ta", 0.9917, 0.8406, 0.9244], ["O", 0.6594, 0.6672, 0.7856], ["B", 0.7205, 0.7411, 0.6481], ["O", 0.1248, 0.7937, 0.7414], ["Ta", 0.5032, 0.8682, 0.9354], ["Ta", 0.9936, 0.1674, 0.6596], ["O", 0.6807, 0.716, 0.6768], ["O", 0.3359, 0.1908, 0.633], ["O", 0.4722, 0.9827, 0.6345], ["O", 0.0483, 0.6705, 0.8558], ["O", 0.3239, 0.9275, 0.6927], ["O", 0.7773, 0.3388, 0.7615]]}, "structure_after_r2scan": {"lattice_angstrom": [[9.228, 5.328, 0.0], [-9.228, 5.328, 0.0], [0.0, 0.0, 45.823]], "sites_fractional": [["Si", 0.0018, 0.4998, 0.5968], ["Si", 0.1659, 0.8318, 0.5982], ["Si", 0.002, 0.0032, 0.5981], ["Si", 0.1685, 0.3305, 0.597], ["Si", 0.3319, 0.6654, 0.5982], ["Si", 0.3337, 0.1679, 0.5972], ["Si", 0.4983, 0.4975, 0.5966], ["Si", 0.6677, 0.831, 0.597], ["Si", 0.4976, 0.9978, 0.5984], ["Si", 0.6666, 0.3321, 0.6014], ["Si", 0.8283, 0.6694, 0.599], ["Si", 0.8356, 0.1656, 0.5974], ["C", 0.1668, 0.6668, 0.5839], ["C", 0.3324, 0.9994, 0.5846], ["C", 0.1671, 0.1654, 0.5831], ["C", 0.3323, 0.4999, 0.5842], ["C", 0.5003, 0.8327, 0.5849], ["C", 0.5029, 0.3327, 0.5843], ["C", 0.6639, 0.6642, 0.5832], ["C", 0.8334, 0.9988, 0.584], ["C", 0.6665, 0.1658, 0.5861], ["C", 0.8325, 0.5013, 0.5865], ["C", 0.9993, 0.8334, 0.5858], ["C", 0.0012, 0.3328, 0.5839], ["Si", 0.1668, 0.6668, 0.543], ["Si", 0.333, 0.9998, 0.5433], ["Si", 0.1665, 0.1662, 0.5427], ["Si", 0.3329, 0.5001, 0.543], ["Si", 0.5, 0.8331, 0.5434], ["Si", 0.5011, 0.3332, 0.5433], ["Si", 0.6661, 0.6658, 0.5427], ["Si", 0.8334, 0.9997, 0.543], ["Si", 0.6662, 0.1665, 0.5439], ["Si", 0.8324, 0.5002, 0.544], ["Si", 0.9999, 0.8333, 0.5437], ["Si", 0.0004, 0.3331, 0.5429], ["C", 0.1667, 0.5, 0.5295], ["C", 0.3333, 0.8333, 0.5295], ["C", 0.1667, 1.0, 0.5295], ["C", 0.3333, 0.3333, 0.5295], ["C", 0.5, 0.6667, 0.5295], ["C", 0.5, 0.1667, 0.5295], ["C", 0.6667, 0.5, 0.5295], ["C", 0.8333, 0.8333, 0.5295], ["C", 0.6667, 1.0, 0.5295], ["C", 0.8333, 0.3333, 0.5295], ["C", 0.0, 0.6667, 0.5295], ["C", 0.0, 0.1667, 0.5295], ["Si", 0.1667, 0.5, 0.4881], ["Si", 0.3333, 0.8333, 0.4881], ["Si", 0.1667, 1.0, 0.4881], ["Si", 0.3333, 0.3333, 0.4881], ["Si", 0.5, 0.6667, 0.4881], ["Si", 0.5, 0.1667, 0.4881], ["Si", 0.6667, 0.5, 0.4881], ["Si", 0.8333, 0.8333, 0.4881], ["Si", 0.6667, 1.0, 0.4881], ["Si", 0.8333, 0.3333, 0.4881], ["Si", 0.0, 0.6667, 0.4881], ["Si", 0.0, 0.1667, 0.4881], ["C", 0.1667, 0.6667, 0.4744], ["C", 0.3333, 0.0, 0.4744], ["C", 0.1667, 0.1667, 0.4744], ["C", 0.3333, 0.5, 0.4744], ["C", 0.5, 0.8333, 0.4744], ["C", 0.5, 0.3333, 0.4744], ["C", 0.6667, 0.6667, 0.4744], ["C", 0.8333, 0.0, 0.4744], ["C", 0.6667, 0.1667, 0.4744], ["C", 0.8333, 0.5, 0.4744], ["C", 0.0, 0.8333, 0.4744], ["C", 0.0, 0.3333, 0.4744], ["Si", 0.1667, 0.6667, 0.4332], ["Si", 0.3333, 0.0, 0.4332], ["Si", 0.1667, 0.1667, 0.4332], ["Si", 0.3333, 0.5, 0.4332], ["Si", 0.5, 0.8333, 0.4332], ["Si", 0.5, 0.3333, 0.4332], ["Si", 0.6667, 0.6667, 0.4332], ["Si", 0.8333, 0.0, 0.4332], ["Si", 0.6667, 0.1667, 0.4332], ["Si", 0.8333, 0.5, 0.4332], ["Si", 0.0, 0.8333, 0.4332], ["Si", 0.0, 0.3333, 0.4332], ["C", 1.0, 0.5, 0.4196], ["C", 0.1667, 0.8333, 0.4196], ["C", 0.0, 0.0, 0.4196], ["C", 0.1667, 0.3333, 0.4196], ["C", 0.3333, 0.6667, 0.4196], ["C", 0.3333, 0.1667, 0.4196], ["C", 0.5, 0.5, 0.4196], ["C", 0.6667, 0.8333, 0.4196], ["C", 0.5, 1.0, 0.4196], ["C", 0.6667, 0.3333, 0.4196], ["C", 0.8333, 0.6667, 0.4196], ["C", 0.8333, 0.1667, 0.4196], ["Si", 1.0, 0.5, 0.3783], ["Si", 0.1667, 0.8333, 0.3783], ["Si", 0.0, 0.0, 0.3783], ["Si", 0.1667, 0.3333, 0.3783], ["Si", 0.3333, 0.6667, 0.3783], ["Si", 0.3333, 0.1667, 0.3783], ["Si", 0.5, 0.5, 0.3783], ["Si", 0.6667, 0.8333, 0.3783], ["Si", 0.5, 1.0, 0.3783], ["Si", 0.6667, 0.3333, 0.3783], ["Si", 0.8333, 0.6667, 0.3783], ["Si", 0.8333, 0.1667, 0.3783], ["C", 0.1667, 0.6667, 0.3645], ["C", 0.3333, 0.0, 0.3645], ["C", 0.1667, 0.1667, 0.3645], ["C", 0.3333, 0.5, 0.3645], ["C", 0.5, 0.8333, 0.3645], ["C", 0.5, 0.3333, 0.3645], ["C", 0.6667, 0.6667, 0.3645], ["C", 0.8333, 0.0, 0.3645], ["C", 0.6667, 0.1667, 0.3645], ["C", 0.8333, 0.5, 0.3645], ["C", 0.0, 0.8333, 0.3645], ["C", 0.0, 0.3333, 0.3645], ["H", 0.1667, 0.6667, 0.3411], ["H", 0.3333, 0.0, 0.3411], ["H", 0.1667, 0.1667, 0.3411], ["H", 0.3333, 0.5, 0.3411], ["H", 0.5, 0.8333, 0.3411], ["H", 0.5, 0.3333, 0.3411], ["H", 0.6667, 0.6667, 0.3411], ["H", 0.8333, 0.0, 0.3411], ["H", 0.6667, 0.1667, 0.3411], ["H", 0.8333, 0.5, 0.3411], ["H", 0.0, 0.8333, 0.3411], ["H", 0.0, 0.3333, 0.3411], ["Si", 0.0034, 0.4999, 0.0003], ["Si", 0.1601, 0.8297, 0.9982], ["Si", 0.0026, 0.0014, 0.999], ["Si", 0.1677, 0.3308, 0.0006], ["Si", 0.3322, 0.6692, 0.001], ["Si", 0.3332, 0.1666, 0.0016], ["Si", 0.5019, 0.5016, 0.0004], ["Si", 0.6628, 0.833, 0.0008], ["Si", 0.501, 0.0016, 0.0014], ["Si", 0.6662, 0.3323, 0.0002], ["Si", 0.8322, 0.6691, 0.9987], ["Si", 0.8313, 0.1687, 0.9993], ["C", 0.166, 0.6683, 0.0141], ["C", 0.3303, 0.9966, 0.0128], ["C", 0.1658, 0.1651, 0.0149], ["C", 0.3338, 0.5016, 0.0131], ["C", 0.4988, 0.834, 0.0146], ["C", 0.5009, 0.3347, 0.0138], ["C", 0.6674, 0.6684, 0.0139], ["C", 0.8335, 0.0009, 0.0119], ["C", 0.6664, 0.1675, 0.0146], ["C", 0.8346, 0.502, 0.0122], ["C", 0.9984, 0.8336, 0.0129], ["C", 0.0003, 0.3322, 0.0134], ["Si", 0.1665, 0.6674, 0.055], ["Si", 0.3321, 0.9985, 0.0546], ["Si", 0.1659, 0.1659, 0.0553], ["Si", 0.3334, 0.5002, 0.0548], ["Si", 0.4997, 0.8333, 0.0554], ["Si", 0.5003, 0.3337, 0.055], ["Si", 0.6671, 0.667, 0.055], ["Si", 0.8337, 0.0003, 0.0543], ["Si", 0.6667, 0.1669, 0.0552], ["Si", 0.8336, 0.5006, 0.0543], ["Si", 0.9998, 0.8333, 0.0545], ["Si", 0.9998, 0.3327, 0.0547], ["C", 0.1667, 0.5, 0.0686], ["C", 0.3333, 0.8333, 0.0686], ["C", 0.1667, 1.0, 0.0686], ["C", 0.3333, 0.3333, 0.0686], ["C", 0.5, 0.6667, 0.0686], ["C", 0.5, 0.1667, 0.0686], ["C", 0.6667, 0.5, 0.0686], ["C", 0.8333, 0.8333, 0.0686], ["C", 0.6667, 1.0, 0.0686], ["C", 0.8333, 0.3333, 0.0686], ["C", 0.0, 0.6667, 0.0686], ["C", 0.0, 0.1667, 0.0686], ["Si", 0.1667, 0.5, 0.1099], ["Si", 0.3333, 0.8333, 0.1099], ["Si", 0.1667, 1.0, 0.1099], ["Si", 0.3333, 0.3333, 0.1099], ["Si", 0.5, 0.6667, 0.1099], ["Si", 0.5, 0.1667, 0.1099], ["Si", 0.6667, 0.5, 0.1099], ["Si", 0.8333, 0.8333, 0.1099], ["Si", 0.6667, 1.0, 0.1099], ["Si", 0.8333, 0.3333, 0.1099], ["Si", 0.0, 0.6667, 0.1099], ["Si", 0.0, 0.1667, 0.1099], ["C", 0.1667, 0.6667, 0.1237], ["C", 0.3333, 0.0, 0.1237], ["C", 0.1667, 0.1667, 0.1237], ["C", 0.3333, 0.5, 0.1237], ["C", 0.5, 0.8333, 0.1237], ["C", 0.5, 0.3333, 0.1237], ["C", 0.6667, 0.6667, 0.1237], ["C", 0.8333, 0.0, 0.1237], ["C", 0.6667, 0.1667, 0.1237], ["C", 0.8333, 0.5, 0.1237], ["C", 0.0, 0.8333, 0.1237], ["C", 0.0, 0.3333, 0.1237], ["Si", 0.1667, 0.6667, 0.1649], ["Si", 0.3333, 0.0, 0.1649], ["Si", 0.1667, 0.1667, 0.1649], ["Si", 0.3333, 0.5, 0.1649], ["Si", 0.5, 0.8333, 0.1649], ["Si", 0.5, 0.3333, 0.1649], ["Si", 0.6667, 0.6667, 0.1649], ["Si", 0.8333, 0.0, 0.1649], ["Si", 0.6667, 0.1667, 0.1649], ["Si", 0.8333, 0.5, 0.1649], ["Si", 0.0, 0.8333, 0.1649], ["Si", 0.0, 0.3333, 0.1649], ["C", 1.0, 0.5, 0.1785], ["C", 0.1667, 0.8333, 0.1785], ["C", 0.0, 0.0, 0.1785], ["C", 0.1667, 0.3333, 0.1785], ["C", 0.3333, 0.6667, 0.1785], ["C", 0.3333, 0.1667, 0.1785], ["C", 0.5, 0.5, 0.1785], ["C", 0.6667, 0.8333, 0.1785], ["C", 0.5, 1.0, 0.1785], ["C", 0.6667, 0.3333, 0.1785], ["C", 0.8333, 0.6667, 0.1785], ["C", 0.8333, 0.1667, 0.1785], ["Si", 1.0, 0.5, 0.2198], ["Si", 0.1667, 0.8333, 0.2198], ["Si", 0.0, 0.0, 0.2198], ["Si", 0.1667, 0.3333, 0.2198], ["Si", 0.3333, 0.6667, 0.2198], ["Si", 0.3333, 0.1667, 0.2198], ["Si", 0.5, 0.5, 0.2198], ["Si", 0.6667, 0.8333, 0.2198], ["Si", 0.5, 1.0, 0.2198], ["Si", 0.6667, 0.3333, 0.2198], ["Si", 0.8333, 0.6667, 0.2198], ["Si", 0.8333, 0.1667, 0.2198], ["C", 0.1667, 0.6667, 0.2336], ["C", 0.3333, 0.0, 0.2336], ["C", 0.1667, 0.1667, 0.2336], ["C", 0.3333, 0.5, 0.2336], ["C", 0.5, 0.8333, 0.2336], ["C", 0.5, 0.3333, 0.2336], ["C", 0.6667, 0.6667, 0.2336], ["C", 0.8333, 0.0, 0.2336], ["C", 0.6667, 0.1667, 0.2336], ["C", 0.8333, 0.5, 0.2336], ["C", 0.0, 0.8333, 0.2336], ["C", 0.0, 0.3333, 0.2336], ["H", 0.1667, 0.6667, 0.2569], ["H", 0.3333, 0.0, 0.2569], ["H", 0.1667, 0.1667, 0.2569], ["H", 0.3333, 0.5, 0.2569], ["H", 0.5, 0.8333, 0.2569], ["H", 0.5, 0.3333, 0.2569], ["H", 0.6667, 0.6667, 0.2569], ["H", 0.8333, 0.0, 0.2569], ["H", 0.6667, 0.1667, 0.2569], ["H", 0.8333, 0.5, 0.2569], ["H", 0.0, 0.8333, 0.2569], ["H", 0.0, 0.3333, 0.2569], ["O", 0.6313, 0.544, 0.9051], ["O", 0.5901, 0.1407, 0.7049], ["O", 0.3296, 0.6869, 0.9647], ["O", 0.8899, 0.182, 0.7462], ["O", 0.223, 0.3339, 0.7642], ["O", 0.4739, 0.2669, 0.8717], ["O", 0.5143, 0.0018, 0.9657], ["Ta", 0.0223, 0.815, 0.8421], ["B", 0.1988, 0.2918, 0.7927], ["O", 0.6683, 0.3254, 0.637], ["Ta", 0.1639, 0.3721, 0.8813], ["O", 0.8543, 0.7073, 0.82], ["Ta", 0.5262, 0.6769, 0.7014], ["O", 0.0239, 0.0074, 0.9628], ["O", 0.1542, 0.0069, 0.9179], ["O", 0.3735, 0.4725, 0.8733], ["O", 0.1538, 0.6382, 0.6912], ["O", 0.0109, 0.4372, 0.7377], ["O", 0.8526, 0.5261, 0.677], ["O", 0.8053, 0.6859, 0.6343], ["O", 0.65, 0.0218, 0.9168], ["Ta", 0.3673, 0.2597, 0.7655], ["O", 0.6058, 0.6424, 0.7361], ["Ta", 0.9995, 0.4726, 0.6721], ["O", 0.3276, 0.1665, 0.9664], ["O", 0.135, 0.2263, 0.8548], ["O", 0.1797, 0.1778, 0.6818], ["O", 0.098, 0.2459, 0.9119], ["Ta", 0.8659, 0.0116, 0.7296], ["O", 0.7605, 0.4711, 0.8658], ["Ta", 0.6857, 0.3395, 0.6814], ["O", 0.6087, 0.5706, 0.8334], ["O", 0.3927, 0.5009, 0.6863], ["O", 0.8189, 0.1777, 0.964], ["O", 0.164, 0.5288, 0.9078], ["O", 0.1764, 0.3166, 0.6328], ["O", 0.0313, 0.5095, 0.965], ["Ta", 0.6999, 0.2104, 0.9357], ["O", 0.6767, 0.8186, 0.6326], ["B", 0.6998, 0.7137, 0.7584], ["B", 0.6823, 0.3541, 0.7485], ["O", 0.1787, 0.8264, 0.6342], ["O", 0.86, 0.1704, 0.6329], ["O", 0.3247, 0.3019, 0.8047], ["O", 0.0, 0.6521, 0.9157], ["O", 0.3254, 0.8203, 0.9193], ["O", 0.1331, 0.8049, 0.9619], ["O", 0.875, 0.0317, 0.6882], ["O", 0.8245, 0.6836, 0.9625], ["O", 0.5148, 0.7065, 0.9179], ["O", 0.3685, 0.6865, 0.7268], ["Ta", 0.5494, 0.4666, 0.8686], ["O", 0.3178, 0.2269, 0.725], ["O", 0.2737, 0.0629, 0.7729], ["O", 0.9809, 0.8301, 0.8817], ["Ta", 0.3305, 0.8291, 0.6572], ["O", 0.5269, 0.181, 0.9153], ["B", 0.7111, 0.643, 0.8123], ["Ta", 0.1617, 0.6471, 0.9373], ["O", 0.6971, 0.4088, 0.7217], ["O", 0.0675, 0.2076, 0.8057], ["O", 0.5691, 0.3347, 0.7664], ["O", 0.4902, 0.3118, 0.6793], ["O", 0.521, 0.5179, 0.9647], ["O", 0.4894, 0.8207, 0.6812], ["O", 0.0796, 0.3489, 0.6789], ["Ta", 0.9315, 0.5011, 0.8804], ["O", 0.6538, 0.9128, 0.7237], ["O", 0.668, 0.3225, 0.9647], ["O", 0.8289, 0.283, 0.6818], ["O", 0.4852, 0.4865, 0.6323], ["O", 0.8196, 0.8486, 0.7546], ["Ta", 0.1969, 0.1808, 0.9399], ["O", 0.3267, 0.6738, 0.6341], ["O", 0.0055, 0.0228, 0.6337], ["O", 0.4327, 0.95, 0.7558], ["B", 0.1873, 0.155, 0.7114], ["O", 0.0168, 0.4985, 0.6323], ["Ta", 0.1757, 0.6267, 0.7359], ["O", 0.8171, 0.8302, 0.9213], ["B", 0.892, 0.3116, 0.7478], ["O", 0.6374, 0.8194, 0.9649], ["O", 0.8381, 0.3537, 0.913], ["B", 0.4518, 0.2328, 0.9018], ["O", 0.0657, 0.0637, 0.7268], ["Ta", 0.2469, 0.8683, 0.7752], ["Ta", 0.6452, 0.6636, 0.9374], ["O", 0.2327, 0.6768, 0.7756], ["O", 0.1772, 0.3159, 0.9655], ["Ta", 0.3583, 0.3367, 0.6588], ["O", 0.0055, 0.3854, 0.8639], ["O", 0.3635, 0.275, 0.915], ["O", 0.1761, 0.8514, 0.8137], ["O", 0.0462, 0.0015, 0.8317], ["B", 0.0814, 0.1418, 0.8308], ["Ta", 0.4959, 0.9547, 0.7162], ["Ta", 0.9912, 0.8321, 0.9259], ["O", 0.6655, 0.6453, 0.7849], ["B", 0.7236, 0.7374, 0.6476], ["O", 0.128, 0.7796, 0.742], ["Ta", 0.5033, 0.8634, 0.9355], ["Ta", 0.9932, 0.1626, 0.6592], ["O", 0.6838, 0.7107, 0.6765], ["O", 0.3361, 0.1846, 0.6324], ["O", 0.4748, 0.9791, 0.6344], ["O", 0.0555, 0.6623, 0.8568], ["O", 0.3283, 0.9184, 0.6934], ["O", 0.776, 0.3125, 0.7598]]}, "definitions": "The barrier for holes is the channel's valence edge less the insulator's, and that for electrons is the insulator's conduction edge less the channel's. By our own rule, the glass's valence edge passes over one filled level for every 20 anions, which in oxides usually puts it 0.2 to 0.7 eV under the highest, and with nitrogen can put it further. Its conduction edge passes over up to as many empty levels that are spread over fewer than ten atoms.", "run_times": ["r²SCAN and HSE06 on the channel's crystal (8 atoms): 8 s on 16 vCPUs (Intel Xeon).", "melt, quench and vibrations of the glass with PET-MAD, 6 runs (96 atoms): 1,229 to 2,830 s each on 4 vCPUs (AMD EPYC, Intel Xeon).", "r²SCAN relaxation of the glass in the DFT code, 6 runs (96 atoms): 150 to 1,438 s each on 16 vCPUs (AMD EPYC, Intel Xeon).", "levels of the glass in the DFT code, once with HSE06 and twice with dielectric-dependent PBE0, 6 runs (96 atoms): 156 to 413 s each on 16 vCPUs (AMD EPYC, Intel Xeon).", "melt and quench of the insulator on the channel with PET-MAD, 10 runs (276 atoms): 571 to 1,566 s each on 16 vCPUs (AMD EPYC, Intel Xeon).", "r²SCAN relaxation of the stack in the DFT code, 10 runs (372 atoms): 154 to 785 s each on 16 vCPUs (AMD EPYC, Intel Xeon)."]}